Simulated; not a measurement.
{"material": "A free film of polar orthorhombic (Pca2₁) Hf0.5Zr0.5O2 with (010) faces, 6 layers of cations thick, in a 2×1 cell, at its crystal's own lattice, bare, doped with 1 × (1 Sr for Hf and 1 O vacancy) in the cell", "series": ["A free film of Hf0.5Zr0.5O2, 6 layers of cations thick, with 4 in each, at its crystal's own lattice, doped with 1 × (1 Sr for Hf and 1 O vacancy) in the cell. What changes is the phase and its face.", "A free film of a compound in the phase polar orthorhombic (Pca2₁) with (010) faces, 6 layers of cations thick, in a 2×1 cell, at its crystal's own lattice, bare, doped with 1 × (1 Sr for the host's cation and 1 O vacancy) in the cell. What changes is the compound.", "A free film of polar orthorhombic (Pca2₁) Hf0.5Zr0.5O2 with (010) faces, 6 layers of cations thick, in a 2×1 cell, at its crystal's own lattice, bare, doped with 1 × (a dopant's neutral group) in the cell. What changes is the dopant."], "method": "Plane-wave PAW DFT in VASP 6.6.1, with static nuclei and a 600 eV cutoff, on a neutral periodic film of Zr12Hf11SrO47 with 14 Å of vacuum and a dipole correction. It was cut from the crystal's r²SCAN+rVV10 structure (indexed on a cell of 5.248, 5.039 and 5.061 Å at 90.0°, 90.2° and 90.0°), with a face of 10.123 × 5.248 Å at 90.2°. Hf and Zr fill alternate planes, which cross the film. Energies are on a 1×2 k-mesh that is shifted off Γ. Levels are on a 1×2 one with Γ, which can miss a band's edge, and so are HSE06's energies, as differences from r²SCAN+rVV10's. One-shot HSE06 is HSE06's energy and levels on r²SCAN+rVV10's orbitals, without self-consistency. There is no vibrational energy, substrate or electrode. The cell has 24 cation sites, 4 in each layer, so the dopants aren't dilute. At each depth the learned potential PET-MAD, with an electrostatic term of ours, searched their sites and surroundings, from the undoped film's r²SCAN+rVV10 structure. The dopants stay in the named layers of cations, or for an anion beside them, and anything that only balances their charge may lie about a layer further. The middle is only 2 layers under a face's, so it isn't the bulk. It is both central layers, which dopants may share, so the sign of the vacuum's step there can depend on which the search took. A dopant may also take a Zr's place, and that Zr then takes a nearby Hf's in its layer. r²SCAN+rVV10 relaxed the lowest few, with every atom free and steps from PET-MAD, and the other functionals' values are single points on the lowest that keeps the phase, or failing that the lowest. For the solution energy the undoped film takes up 1 cation of rock-salt SrO and gives off 1 cation of monoclinic HfO2. By our own mark, a doped film keeps its phase if the bonds of the half of its cations that lie furthest from the dopants are, as vectors, within 0.16 Å of the undoped film's on average.", "known_errors": ["r²SCAN+rVV10's segregation energies, against 4 estimated from annealed surfaces (Y in ZrO2 and Al2O3, Ca in MgO and Mg in Al2O3): 143% off on average (our mark is 50%), and 3 are too large in size; 4 of 4 have the right sign. This missed our marks. Their trends across dopants, and the solution energies, are unchecked.", "The crystals' ionisation energies in HSE06, one-shot or self-consistent, against 9 from photoemission on oxides and GaN: 7% off on average (our mark is 10%), and 3 are too large in size; the changes between them are 71% off (mark 50%), and 24 of 27 go the right way. This missed our marks.", "A search with twice the effort, from another seed, found a lower form, by over 0.05 eV a cell, in 3 of 35 of the dopants' depths that keep their phase. The largest gain was 1.05 eV a cell, or 70% of their mean solution energy.", "In PBEsol, Quantum ESPRESSO's energies for each area differ from VASP's by 1.1% on average, in 82 of our bare films.", "On average over the 306 of our bare Hf0.5Zr0.5O2 films that had both, one-shot HSE06 differs from self-consistent HSE06 by 0.2% in the energy for each area, +0.05 eV (+0.6%) in the ionisation energy and +0.13 eV (+2.4%) in the gap.", "A dopant's own empty level may be further off. One-shot gaps are wider than self-consistent ones by 10% in TiO2, 32% in CeO2, and within 5% of them in our other compounds that had both.", "A doped film often has several nearly tied forms, and which is lowest can change the vacuum's step by 1 eV, or as much as its whole size."], "doubts": ["Some of these results are doubtful; see the notes after them."], "thickness_at_the_crystal's_density_nm": 1.51, "segregation_energy_eV_per_Sr": {"about": "The film's energy with the dopants there, over that with them in its middle.", "in the top layer": {"r²SCAN+rVV10": -1.105, "r²SCAN": -1.005, "PBEsol": -0.839, "LDA": -0.857, "one-shot HSE06": -0.891, "methods_agree_on_the_sign": "yes"}, "in the second layer": {"r²SCAN+rVV10": 0.24, "r²SCAN": 0.184, "PBEsol": 0.272, "LDA": 0.428, "one-shot HSE06": 0.17, "methods_agree_on_the_sign": "yes"}}, "about_the_edges": "Against the vacuum beside each face. The film's own edges are its last filled and first empty levels, wherever in the film they lie.", "the_undoped_film's_own_edges_eV": {"r²SCAN+rVV10": {"top": {"ionisation_energy": 8.07, "electron_affinity": 3.9}, "bottom": {"ionisation_energy": 8.07, "electron_affinity": 3.9}, "gap": 4.18}, "one-shot HSE06": {"top": {"ionisation_energy": 8.84, "electron_affinity": 3.45}, "bottom": {"ionisation_energy": 8.84, "electron_affinity": 3.45}, "gap": 5.4}}, "about_the_sites": "Coordinations are Hoppe's effective ones, with their weighted bond lengths, and charges are Bader's. A vacancy's place is the undoped film's O site that is left over when the others are paired with the doped film's anions. Those often move so that two or more sites share the vacancy, and another of them, a few Å away, could then as well have been given.", "with_the_dopants": {"in the top layer": {"search": "PET-MAD relaxed 572 starts, of which 5 left the phase, and r²SCAN+rVV10 relaxed 3. The others ended +0.13 and +0.25 eV from this one.", "r²SCAN+rVV10_change_in_the_bonds_far_from_them_A": 0.02, "that_change_in_each_layer_from_the_top_A": [0.75, 0.19, 0.06, 0.03, 0.01, 0.01], "solution_energy_eV_per_Sr": {"r²SCAN+rVV10": -1.302, "r²SCAN": -1.219, "PBEsol": -1.116, "LDA": -1.194, "one-shot HSE06": -1.118, "methods_agree_on_the_sign": "yes"}, "change_from_the_undoped_film_in_the_top's_vacuum_over_the_bottom's_eV": {"r²SCAN+rVV10": -1.51, "r²SCAN": -1.52, "PBEsol": -1.41, "LDA": -1.41}, "the_film's_own_edges_eV": {"r²SCAN+rVV10": {"top": {"ionisation_energy": 6.57, "electron_affinity": 2.55}, "bottom": {"ionisation_energy": 8.08, "electron_affinity": 4.06}, "gap": 4.02}, "one-shot HSE06": {"top": {"ionisation_energy": 7.34, "electron_affinity": 2.11}, "bottom": {"ionisation_energy": 8.85, "electron_affinity": 3.62}, "gap": 5.23}}, "r²SCAN+rVV10_sites": [{"what": "Sr", "depth_under_the_top_layer_A": -0.49, "coordination": 4.8, "bond_A": 2.503, "bader_charge_e": 1.65}, {"what": "O vacancy", "depth_under_the_top_layer_A": -0.89, "distances_to_those_before_A": [1.75]}]}, "in the second layer": {"search": "PET-MAD relaxed 696 starts, of which 38 left the phase, and r²SCAN+rVV10 relaxed 4. Of PET-MAD's starts, 1 came from the forms that like dopants or hosts take. The others ended +0.09, +0.34 and +0.43 eV from this one.", "r²SCAN+rVV10_change_in_the_bonds_far_from_them_A": 0.14, "that_change_in_each_layer_from_the_top_A": [0.59, 0.75, 0.55, 0.3, 0.1, 0.03], "solution_energy_eV_per_Sr": {"r²SCAN+rVV10": 0.043, "r²SCAN": -0.03, "PBEsol": -0.005, "LDA": 0.09, "one-shot HSE06": -0.057, "methods_agree_on_the_sign": "no"}, "change_from_the_undoped_film_in_the_top's_vacuum_over_the_bottom's_eV": {"r²SCAN+rVV10": -0.81, "r²SCAN": -0.81, "PBEsol": -0.75, "LDA": -0.74}, "the_film's_own_edges_eV": {"r²SCAN+rVV10": {"top": {"ionisation_energy": 7.32, "electron_affinity": 3.26}, "bottom": {"ionisation_energy": 8.13, "electron_affinity": 4.08}, "gap": 4.06}, "one-shot HSE06": {"top": {"ionisation_energy": 8.09, "electron_affinity": 2.85}, "bottom": {"ionisation_energy": 8.9, "electron_affinity": 3.66}, "gap": 5.24}}, "r²SCAN+rVV10_sites": [{"what": "Sr", "depth_under_the_top_layer_A": 2.41, "coordination": 7.1, "bond_A": 2.488, "bader_charge_e": 1.6}, {"what": "O vacancy", "depth_under_the_top_layer_A": 1.39, "distances_to_those_before_A": [2.23]}]}, "in the middle": {"search": "PET-MAD relaxed 646 starts, of which 108 left the phase, and r²SCAN+rVV10 relaxed 4. Of PET-MAD's starts, 1 came from the forms that like dopants or hosts take. The others ended +0.20, +0.20 and +0.46 eV from this one.", "r²SCAN+rVV10_change_in_the_bonds_far_from_them_A": 0.12, "that_change_in_each_layer_from_the_top_A": [0.01, 0.02, 0.11, 0.72, 0.82, 0.37], "solution_energy_eV_per_Sr": {"r²SCAN+rVV10": -0.197, "r²SCAN": -0.214, "PBEsol": -0.277, "LDA": -0.337, "one-shot HSE06": -0.227, "methods_agree_on_the_sign": "yes"}, "change_from_the_undoped_film_in_the_top's_vacuum_over_the_bottom's_eV": {"r²SCAN+rVV10": 1.28, "r²SCAN": 1.28, "PBEsol": 1.15, "LDA": 1.15}, "the_film's_own_edges_eV": {"r²SCAN+rVV10": {"top": {"ionisation_energy": 8.08, "electron_affinity": 4.76}, "bottom": {"ionisation_energy": 6.79, "electron_affinity": 3.47}, "gap": 3.32}, "one-shot HSE06": {"top": {"ionisation_energy": 8.85, "electron_affinity": 4.33}, "bottom": {"ionisation_energy": 7.56, "electron_affinity": 3.05}, "gap": 4.52}}, "r²SCAN+rVV10_sites": [{"what": "Sr", "depth_under_the_top_layer_A": 7.77, "coordination": 7.2, "bond_A": 2.472, "bader_charge_e": 1.6}, {"what": "O vacancy", "depth_under_the_top_layer_A": 9.25, "distances_to_those_before_A": [4.07]}]}}, "r²SCAN+rVV10_structure_with_the_dopants_in_the_top_layer": {"cell_A": [[10.123, 0.0, 0.0], [-0.019, 5.248, 0.0], [0.0, 0.0, 29.1]], "fractional_positions": {"O": "0.9940 0.9436 0.7597; 0.7589 0.3649 0.7479; 0.4634 0.7047 0.7433; 0.7079 0.8751 0.6916; 0.2456 0.2254 0.6841; 0.5041 0.2442 0.6801; 0.9889 0.2635 0.6771; 0.9715 0.7787 0.6690; 0.2392 0.7272 0.6681; 0.7337 0.3873 0.6569; 0.4967 0.7461 0.6521; 0.3024 0.0970 0.6014; 0.8160 0.0944 0.5985; 0.0710 0.3287 0.5959; 0.5356 0.3406 0.5922; 0.0419 0.8113 0.5800; 0.3056 0.6175 0.5724; 0.7989 0.6069 0.5698; 0.5700 0.8663 0.5686; 0.2511 0.2523 0.5064; 0.0018 0.2207 0.5060; 0.7488 0.2496 0.5049; 0.5002 0.2211 0.5015; 0.0014 0.7236 0.4930; 0.2491 0.7591 0.4924; 0.4992 0.7163 0.4906; 0.7504 0.7426 0.4893; 0.8099 0.1101 0.4258; 0.0644 0.3630 0.4244; 0.2947 0.1159 0.4241; 0.5369 0.2988 0.4155; 0.5689 0.8142 0.4034; 0.0483 0.8472 0.4006; 0.3080 0.6108 0.3983; 0.8037 0.6016 0.3961; 0.9971 0.2481 0.3380; 0.7477 0.2185 0.3366; 0.2517 0.8671 0.3287; 0.4902 0.7175 0.3252; 0.4969 0.2219 0.3245; 0.0010 0.7445 0.3137; 0.7430 0.7401 0.3123; 0.2301 0.3724 0.3048; 0.7147 0.2766 0.2509; 0.9937 0.2655 0.2468; 0.4959 0.8324 0.2405; 0.2132 0.8518 0.2403", "Sr": "0.0948 0.5488 0.7315", "Zr": "0.8647 0.0694 0.7190; 0.3868 0.9377 0.6979; 0.3591 0.4446 0.6315; 0.9062 0.5035 0.6250; 0.3803 0.9627 0.5409; 0.8724 0.9508 0.5378; 0.3695 0.4551 0.4576; 0.8801 0.4545 0.4554; 0.4071 0.9809 0.3725; 0.8714 0.9423 0.3651; 0.8649 0.4245 0.2872; 0.3456 0.6618 0.2734", "Hf": "0.6253 0.5370 0.7097; 0.1126 0.0192 0.6381; 0.6349 0.0586 0.6280; 0.1280 0.5227 0.5374; 0.6217 0.5186 0.5374; 0.6297 0.0142 0.4597; 0.1217 0.0226 0.4577; 0.1312 0.5488 0.3626; 0.6184 0.4989 0.3620; 0.1153 0.0631 0.2847; 0.6159 0.0073 0.2828"}}, "notes_on_the_results": {"doubts": ["PET-MAD hasn't shown that the film with the dopants in the second layer returns to its phase with the host's own atoms put back, so its values may include a lasting rearrangement of the host.", "PET-MAD hasn't shown that the film with the dopants in the middle returns to its phase with the host's own atoms put back, so its values may include a lasting rearrangement of the host.", "With the dopants in the middle, the bonds of a face's layer change by 0.37 Å, though the film passes our mark, so the values that count from it include that rearrangement."]}, "run_times": ["a crystal's r²SCAN+rVV10 relaxation in VASP, with steps from PET-MAD, 6 runs (12 to 24 atoms): 246 to 776 s each on 16 vCPUs (AMD EPYC, Intel Xeon).", "a search of the faces with the learned potential PET-MAD, 4 runs (36 to 72 atoms): 166 to 295 s each on 16 vCPUs (AMD EPYC, Intel Xeon).", "a film's r²SCAN+rVV10 relaxation in VASP, with steps from PET-MAD, 16 runs (36 to 72 atoms): 653 to 1,926 s each on 16 vCPUs (AMD EPYC, Intel Xeon).", "a search of the dopants' sites with the learned potential PET-MAD, 12 runs (71 atoms): 212 to 780 s each on 32 vCPUs (AMD EPYC, Intel Xeon).", "a film's single points in VASP, in r²SCAN+rVV10, r²SCAN, PBEsol and the LDA, with Bader's charges by critic2, 4 runs (71 to 72 atoms): 1,461 to 1,823 s each on 16 vCPUs (AMD EPYC, Intel Xeon).", "a film's one-shot HSE06 single point in VASP, after one in r²SCAN+rVV10, 4 runs (71 to 72 atoms): 689 to 1,376 s each on 16 vCPUs (AMD EPYC, Intel Xeon).", "a crystal's single points in VASP, in r²SCAN+rVV10, r²SCAN, PBEsol and the LDA, with Bader's charges by critic2, 2 runs (2 to 24 atoms): 99 to 301 s each on 8 vCPUs (AMD EPYC).", "a crystal's one-shot HSE06 single point in VASP, after one in r²SCAN+rVV10 (24 atoms): 190 s on 16 vCPUs (AMD EPYC).", "a crystal's r²SCAN+rVV10 relaxation in VASP, with steps from PET-MAD (2 atoms): 77 s on 8 vCPUs (AMD EPYC).", "a crystal's one-shot HSE06 single point in VASP, after one in r²SCAN+rVV10, 2 runs (2 to 12 atoms): 41 to 135 s each on 8 vCPUs (AMD EPYC).", "a crystal's single points in VASP, in r²SCAN+rVV10, r²SCAN, PBEsol and the LDA, with Bader's charges by critic2 (12 atoms): 176 s on 16 vCPUs (AMD EPYC).", "a search of the dopants' sites with the learned potential PET-MAD, 2 runs (71 atoms): 20 to 29 s each on 8 vCPUs (AMD EPYC, Intel Xeon)."]}